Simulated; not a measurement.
{"formula": "Ag2Au5Zn5", "space_group": "C2/m", "property": "Bader charges", "method": {"name": "r²SCAN, with Bader's analysis of the density", "program": "our DFT code", "known_error": "In our tests on over 100 crystals, our DFT code's and VASP's mean charges of an element differed by 0.01 e in the median, and by about 0.3 e at most, in perchlorates, where our DFT code's match a calculation with all the electrons."}, "notes": ["Sites are numbered by element in the order of the structure's list, and are given only where an element's atoms differ by 0.05 e or more.", "A Bader charge is not an oxidation state: in a salt it's usually smaller, and in an alloy it also counts how the atoms share the space.", "Our own script averages the atoms' charges, and gives any maximum of the density on a bond between two like atoms of a non-metal or metalloid to those atoms.", "Electrons between the atoms, as in an electride, count as an atom's unless the density has a maximum there.", "The values leave out spin–orbit coupling."], "structure": {"cell": {"a": 11.976, "b": 3.866, "c": 9.333, "beta": 116.54}, "sites": [["Ag", "4i", 0.4197, 0, 0.7507], ["Au", "2a", 0, 0, 0], ["Au", "4i", 0.1114, 0, 0.7726], ["Au", "4i", 0.1557, 0, 0.4967], ["Zn", "2d", 0, 0.5, 0.5], ["Zn", "4i", 0.2459, 0, 0.2643], ["Zn", "4i", 0.3398, 0, 0.0012]], "relaxed_in": "r²SCAN", "starting_structure": "a calculated one from the Alexandria database"}, "values": {"mean_charges_e": {"Ag": 0.07, "Au": -0.55, "Zn": 0.52}, "charges_of_unlike_sites_e": {"Au1": -0.58, "Au2": -0.61, "Au3": -0.47, "Zn1": 0.55, "Zn2": 0.52, "Zn3": 0.5}, "mean_basin_volumes_Å3": {"Ag": 16.0, "Au": 20.0, "Zn": 12.3}}, "ground_state": {"method": "r²SCAN", "program": "our DFT code", "energy_above_hull_meV_per_atom": 40, "magnetic_order": "none"}, "run_times": {"this_property": ["Our DFT code, r²SCAN single point with Bader charges (12 atoms, 480 k-points): 28 s on 16 vCPUs (Intel Xeon)."]}}